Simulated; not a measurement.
{"material": "amorphous Ge₀.₈Mg₀.₂O₁.₈ on 4H-SiC", "family": "amorphous insulators on GaN and silicon carbide", "design": {"channel": "4H-SiC", "host": "Ge", "guest": "Mg", "share": 0.2, "nitrogen": 0}, "what": "band alignment of amorphous Ge₀.₈Mg₀.₂O₁.₈ on 4H-SiC(0001)", "method": "The line-up is the mean of 10 stacks in r²SCAN, and the insulator's edges are the median of 6 vibrating cells in dielectric-dependent PBE0. All were quenched with the learned potential PET-MAD. The channel's edges are HSE06's, with spin–orbit coupling. The code is our DFT code, but for the channel's lattice and spin–orbit shift and the permittivity, which are VASP's. The interfaces are abrupt, with no interlayer. A stack has a gap if r²SCAN gives it over 0.3 eV at its one k-point. The others are averaged in, and the barriers are unsound if they are the majority. The optical permittivity is from r²SCAN in VASP.", "check_against_measurements": {"summary": "Barriers for holes were compared with 18 photoemission values from three groups, mostly of simple oxides on GaN. A change of insulator within one group's values was 0.63 eV off, against 1.03 eV for predicting no change, but among the metal oxides alone it was hardly better than predicting no change. Barriers for electrons failed the same check (1.6 eV off, no better than no change), and oxynitrides, the interface's own dipole and the other properties are unchecked.", "properties": {"barrier for holes": {"bar": "missed, with an error in a change of 0.63 eV, where 0.5 was allowed and predicting no change gives 1.03", "least_change_taken_as_resolved": "0.65 eV"}}, "failed": {"barrier for electrons": "an error in a change of 1.63 eV, against a bar of 0.50 and 1.60 for predicting no change"}}, "known_limit": "Against 12 measured cases on GaN and SiC, ten of this method's conduction edges were within about 0.8 eV, as often high as low. MgO's was about 3 eV too low, and that of an oxide of Al and Ti 1.5 eV too high. So a change in the barrier for electrons between insulators was no better than predicting none.", "caveats": ["By our own rule, a cell is partly crystallised if its cations' strongest Bragg peak is over half a perfect crystal's. Glassy ones have 0.15 to 0.4 of it, and some lie between.", "The hybrid's gaps of these glasses can miss those of real films by about 2 eV either way. Silica's is 9.9 eV against a measured 8.9 (Afanas'ev and Stesmans, 2000), and MgO's barriers on GaN are 2.3 eV for holes and 0.1 for electrons, against a measured 1.2 and 2.8 (Supardan and colleagues, 2019)."], "percent_of_stacks_with_a_gap": 100.0, "channel_gap_ev": 3.137, "values": {"electron_barrier_ev": -0.265, "hole_barrier_ev": 3.214, "insulator_gap_ev": 6.086, "density_g_cm3": 3.689, "optical_permittivity": 2.677}, "standard_errors_of_sampling": {"electron_barrier_ev": 0.137, "hole_barrier_ev": 0.143, "insulator_gap_ev": 0.134, "density_g_cm3": 0.085, "optical_permittivity": 0.052}, "partly_crystallised_but_counted_with_the_rest": {"stacks": "0 of 10", "cells_of_the_glass": "0 of 6"}, "definitions": "The barrier for holes is the channel's valence edge less the insulator's, and that for electrons is the insulator's conduction edge less the channel's. By our own rule, the glass's valence edge passes over one filled level for every 20 anions, which in oxides usually puts it 0.2 to 0.7 eV under the highest, and with nitrogen can put it further. Its conduction edge passes over up to as many empty levels that are spread over fewer than ten atoms.", "run_times": ["r²SCAN and HSE06 on the channel's crystal in our DFT code (8 atoms): 8 s on 16 vCPUs (Intel Xeon).", "melt, quench and vibrations of the glass with PET-MAD, 6 runs (112 atoms): 919 to 2,977 s each on 4 vCPUs (AMD EPYC, Intel Xeon).", "r²SCAN relaxation of the glass in our DFT code, 6 runs (112 atoms): 230 to 579 s each on 16 vCPUs (AMD EPYC, Intel Xeon).", "levels of the glass in our DFT code, once with HSE06 and twice with dielectric-dependent PBE0, 6 runs (112 atoms): 541 to 1,096 s each on 16 vCPUs (Intel Xeon).", "melt and quench of the insulator on the channel with PET-MAD, 10 runs (292 atoms): 1,244 to 2,317 s each on 16 vCPUs (AMD EPYC).", "r²SCAN relaxation of the stack in our DFT code, 10 runs (388 atoms): 283 to 637 s each on 16 vCPUs (AMD EPYC, Intel Xeon)."]}